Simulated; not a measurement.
{"formula": "La7YCo3", "space_group": "P3m1", "property": "a calculation that gave no result", "of": {"calculation": "the spins' linear response", "settings": {"transition": "Curie", "functional": "r2SCAN"}}, "method": {"name": "the spins' linear response, for the crystal as relaxed in r²SCAN", "program": "dft"}, "notes": ["The remaining notes are on the crystal's structure and ground state.", "r²SCAN puts the magnetic metals Cr, Fe and Co too low in energy beside many of their compounds, so one that has been made can seem unstable, most of all where that element is among its competing phases."], "caution": "The crystal's structure or ground state is in some doubt; see the notes after the results.", "structure": {"cell": {"a": 7.878, "c": 6.506}, "sites": [["La", "1a", 0, 0, 0], ["La", "3d", 0.4973, 0.5027, 0.0183], ["La", "3d", 0.8333, 0.1667, 0.5419], ["Y", "1b", "1/3", "2/3", 0.5486], ["Co", "3d", 0.1678, 0.8322, 0.779]], "relaxed_in": "r²SCAN", "starting_structure": "a calculated one from the Alexandria database"}, "ground_state": {"method": "r²SCAN", "program": "dft", "energy_above_hull_meV_per_atom": 110, "magnetic_order": "ferromagnetic"}, "notes_on_the_results": {"notes": ["The calculation in r²SCAN gave no ordering temperature. The response couldn't be completed, as happens where a moment dies on the finer mesh or the state is unstable, so there are no values.", "The remaining notes are on the crystal's structure and ground state.", "DFT often gives a metal weak moments that the real one lacks, so this one's may not be real."]}, "run_times": {"this_calculation": ["r²SCAN single point (11 atoms, 48 k-points, spin-polarised, light settings): 75 s on 4 vCPUs (Intel Xeon).", "r²SCAN single point with exchange couplings, stopped by an error (11 atoms, 384 k-points, spin-polarised): 3.8 min on 16 vCPUs (AMD EPYC).", "Together these used 66 vCPU-minutes."]}}